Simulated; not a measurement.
{"formula": "CaCu3Sn4O12", "space_group": "Im-3", "property": "infrared spectrum", "method": {"name": "r²SCAN, from the harmonic vibrations at Γ and the Born charges, with those charges from Berry phases, and with the electronic permittivity in HSE06", "program": "dft", "known_error": "In our tests of r²SCAN on 200 measured infrared and Raman lines of 41 crystals, half of the frequencies were within 1.6% and nine in ten within 7%, soft ones worst, but no intensity was compared with a measurement; none of those tests was on a magnet."}, "notes": ["In our tests HSE06's electronic permittivity was 5% below the measured one in MnO, and 7 to 25% below PBEsol+U's in four oxides.", "By symmetry, the optical modes are 2Ag + 2Eg + 4Tg, seen in Raman spectra alone; 11Tu, seen in infrared spectra alone; and 2Au + 2Eu, seen in neither.", "The lines are at their harmonic, transverse frequencies. Stability away from Γ wasn't calculated. Intensities are areas, averaged over directions and for a mole of the formula as it's written. A relative one has the largest as 100, and is null where symmetry forbids the line. Only the main shares of the kinetic energy are given. A line with no motion named may still stretch bonds.", "The values leave out spin–orbit coupling.", "The remaining notes are on the crystal's structure and ground state.", "r²SCAN can choose the wrong magnetic order, or give one to a crystal that really has none."], "caution": "The crystal's structure or ground state is in some doubt; see the notes after the results.", "structure": {"cell": {"a": 7.664}, "sites": [["Ca", "2a", 0, 0, 0], ["Cu", "6b", 0, 0.5, 0.5], ["Sn", "8c", 0.25, 0.25, 0.25], ["O", "24g", 0, 0.1707, 0.3075]], "relaxed_in": "r²SCAN", "starting_structure": "a calculated one from the Materials Project"}, "values": {"infrared_active_lines": 11, "strongest_line_cm-1": 498, "its_intensity_km_per_mol": 3538, "total_intensity_km_per_mol": 13485, "highest_polar_longitudinal_frequency_cm-1": 728, "lines": [{"frequency_cm-1": 90, "symmetry": "Tu", "relative_intensity": 19, "raman_active": false, "kinetic_energy": "Ca 57%, Sn 19%"}, {"frequency_cm-1": 128, "symmetry": "Tu", "relative_intensity": 8, "raman_active": false, "kinetic_energy": "Cu 65%, Sn 22%"}, {"frequency_cm-1": 132, "symmetry": "Eu", "relative_intensity": null, "raman_active": false, "kinetic_energy": "Sn 94%"}, {"frequency_cm-1": 150, "symmetry": "Au", "relative_intensity": null, "raman_active": false, "kinetic_energy": "Sn 92%"}, {"frequency_cm-1": 172, "symmetry": "Tu", "relative_intensity": 5, "raman_active": false, "kinetic_energy": "Cu 59%, Ca 20%, O 18%"}, {"frequency_cm-1": 184, "symmetry": "Tg", "relative_intensity": null, "raman_active": true, "kinetic_energy": "O 100%"}, {"frequency_cm-1": 193, "symmetry": "Tu", "relative_intensity": 0, "raman_active": false, "kinetic_energy": "Cu 42%, Sn 41%"}, {"frequency_cm-1": 242, "symmetry": "Tu", "relative_intensity": 51, "raman_active": false, "kinetic_energy": "O 52%, Sn 34%"}, {"frequency_cm-1": 258, "symmetry": "Tu", "relative_intensity": 6, "raman_active": false, "kinetic_energy": "O 44%, Sn 43%"}, {"frequency_cm-1": 275, "symmetry": "Eg", "relative_intensity": null, "raman_active": true, "kinetic_energy": "O 100%"}, {"frequency_cm-1": 308, "symmetry": "Tu", "relative_intensity": 0, "raman_active": false, "kinetic_energy": "Sn 45%, Cu 37%, O 18%"}, {"frequency_cm-1": 353, "symmetry": "Tu", "relative_intensity": 61, "raman_active": false, "kinetic_energy": "O 37%, Sn 28%, Cu 27%"}, {"frequency_cm-1": 404, "symmetry": "Ag", "relative_intensity": null, "raman_active": true, "kinetic_energy": "O 100%"}, {"frequency_cm-1": 411, "symmetry": "Tg", "relative_intensity": null, "raman_active": true, "kinetic_energy": "O 100%", "motion": "stretches Cu–O"}, {"frequency_cm-1": 498, "symmetry": "Tu", "relative_intensity": 100, "raman_active": false, "kinetic_energy": "O 86%", "motion": "stretches Cu–O"}, {"frequency_cm-1": 510, "symmetry": "Tu", "relative_intensity": 52, "raman_active": false, "kinetic_energy": "O 91%", "motion": "stretches Cu–O"}, {"frequency_cm-1": 513, "symmetry": "Ag", "relative_intensity": null, "raman_active": true, "kinetic_energy": "O 100%", "motion": "stretches Cu–O"}, {"frequency_cm-1": 519, "symmetry": "Tg", "relative_intensity": null, "raman_active": true, "kinetic_energy": "O 100%", "motion": "stretches Sn–O"}, {"frequency_cm-1": 578, "symmetry": "Eg", "relative_intensity": null, "raman_active": true, "kinetic_energy": "O 100%", "motion": "stretches Cu–O"}, {"frequency_cm-1": 606, "symmetry": "Au", "relative_intensity": null, "raman_active": false, "kinetic_energy": "O 92%", "motion": "stretches Sn–O"}, {"frequency_cm-1": 618, "symmetry": "Eu", "relative_intensity": null, "raman_active": false, "kinetic_energy": "O 94%", "motion": "stretches Sn–O"}, {"frequency_cm-1": 651, "symmetry": "Tu", "relative_intensity": 76, "raman_active": false, "kinetic_energy": "O 95%", "motion": "stretches Sn–O"}, {"frequency_cm-1": 691, "symmetry": "Tg", "relative_intensity": null, "raman_active": true, "kinetic_energy": "O 100%", "motion": "stretches Sn–O"}]}, "ground_state": {"method": "r²SCAN", "program": "dft", "energy_above_hull_meV_per_atom": 34, "magnetic_order": "ferromagnetic"}, "notes_on_the_results": {"notes": ["The Born charges, as means over directions and each element's atoms, are 2.57 for Ca, 1.93 for Cu, 4.34 for Sn and −2.14 for O. A flat surface's strongest phonon polariton, at which the permittivity is −1, lies at 707 cm⁻¹.", "The remaining notes are on the crystal's structure and ground state.", "Without a U, the gap in r²SCAN of a compound with moments on an open d shell can be several times too narrow."]}, "run_times": {"this_property": ["r²SCAN finite-difference Γ-point phonons with their ground state (20 atoms, 4×4×4 k-mesh, spin-polarised): 2.8 min on 16 vCPUs (AMD EPYC).", "r²SCAN single point with Berry-phase polarisation (20 atoms, 5×5×5 k-mesh, spin-polarised): 68 s on 4 vCPUs (AMD EPYC).", "r²SCAN single point with Berry-phase polarisation, 8 runs (20 atoms, 5×5×5 k-mesh, spin-polarised): 63 s to 2.1 min each on 16 vCPUs (AMD EPYC), summing to 12 min.", "HSE06 single point (20 atoms, 3×3×3 k-mesh, spin-polarised): 29 s on 16 vCPUs (AMD EPYC).", "HSE06 DFPT permittivity and Born charges with their ground state (20 atoms, 3×3×3 k-mesh, 6×6×6 k-mesh for the field's response in a reduced basis, 2×2×2 k-mesh for the exact exchange in that response, spin-polarised): 15 min on 32 vCPUs (AMD EPYC).", "Together these used 12 vCPU-hours."]}}